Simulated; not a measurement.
{"formula": "La3Pt4In2Ge2", "space_group": "P-3m1", "property": "orbital make-up of the electronic states", "method": {"name": "r²SCAN, with Löwdin's projections of the states", "program": "our DFT code", "known_error": "In our tests on 61 crystals, our DFT code and VASP agreed within 0.05 eV on a centre and 1 point on a share nine times in ten, but another choice of orbitals often changes a share by 10 to 60% of itself, and typically moves a centre by 0.1 eV, or by 0.3 for an early metal's d and 0.7 for a metal's p."}, "notes": ["Our DFT code projects the states on free atoms' orbitals, made orthogonal by Löwdin's method, and our own script averages over energy, so counts and shares are approximate.", "A shell's centre is the mean energy of the middle 80% of its filled states, over all its element's atoms, and its marks are the means around their 10% and 90% points. Its count includes its share of the bonds, so a formally empty shell has one too.", "Energies are from the Fermi level, and states are counted down to −12 eV, or −17 for La 5d, In 5s, In 5p, Ge 4s and Ge 4p. A shell may have gaps between its marks, so its centre is a mean and needn't be a level. Weight in a distant band can pull a mark far out, and the centre too.", "Densities of states are of both spins, and are converged to about 5%, except beside narrow peaks and in dips. Those at the Fermi level are averaged over about 0.1 eV, so beside a steep edge they take in its tail.", "The rest of the states lies in shells that aren't named, such as most elements' outer s, or in no orbital, as between the atoms. Most metals' empty p shells aren't projected on, so their neighbours' counts and shares take in part of that weight.", "The d shell of La is wide enough to take in part of the neighbours' states, so its weight in the filled states and at the Fermi level can be too high.", "The f shell of La is empty in the free atom, so its count is mixed in from other states, and its weight in the filled states and at the Fermi level depends much on the projection.", "These states are calculated without spin–orbit coupling, which would split In 5p and Pt 5d."], "structure": {"cell": {"a": 4.474, "c": 14.733}, "sites": [["La", "1a", 0, 0, 0], ["La", "2c", 0, 0, 0.2674], ["Pt", "2d", "1/3", "2/3", 0.1308], ["Pt", "2d", "1/3", "2/3", 0.6258], ["In", "2d", "1/3", "2/3", 0.4386], ["Ge", "2d", "1/3", "2/3", 0.8548]], "relaxed_in": "r²SCAN", "starting_structure": "a calculated one from the Alexandria database"}, "values": {"filled_shells": {"La 5d": {"electrons_per_atom": 2.0, "centre_eV": -2.67, "lower_mark_eV": -6.7, "upper_mark_eV": -0.3}, "La 4f": {"electrons_per_atom": 0.2, "centre_eV": -1.95, "lower_mark_eV": -4.2, "upper_mark_eV": -0.2}, "Pt 5d": {"electrons_per_atom": 9.0, "centre_eV": -3.21, "lower_mark_eV": -4.3, "upper_mark_eV": -2.1}, "In 5s": {"electrons_per_atom": 1.2, "centre_eV": -5.57, "lower_mark_eV": -8.1, "upper_mark_eV": -1.3}, "In 5p": {"electrons_per_atom": 1.9, "centre_eV": -3.24, "lower_mark_eV": -6.9, "upper_mark_eV": -0.3}, "Ge 4s": {"electrons_per_atom": 1.4, "centre_eV": -8.56, "lower_mark_eV": -9.3, "upper_mark_eV": -3.7}, "Ge 4p": {"electrons_per_atom": 3.0, "centre_eV": -2.6, "lower_mark_eV": -5.0, "upper_mark_eV": -0.3}}, "states_at_the_fermi_level_per_eV_per_atom": 0.41, "mean_states_per_eV_per_atom_in_ranges_from_the_fermi_level": {"−1.5 to 0 eV": 0.56, "−0.3 to 0 eV": 0.77, "0 to 0.3 eV": 0.35, "0 to 1.5 eV": 0.48}, "shares_at_the_fermi_level_percent": {"La 5d": 28, "Ge 4p": 22, "Pt 5d": 18, "In 5p": 17, "La 4f": 5, "In 5s": 3, "Ge 4s": 1, "the rest": 8}, "states_at_the_fermi_level_per_eV_per_atom_of_its_element": {"La 5d": 0.42, "La 4f": 0.071, "Pt 5d": 0.2, "In 5s": 0.064, "In 5p": 0.38, "Ge 4s": 0.014, "Ge 4p": 0.49}}, "ground_state": {"method": "r²SCAN", "program": "our DFT code", "energy_above_hull_meV_per_atom": 41, "magnetic_order": "none"}, "notes_on_the_results": {"notes": ["Within 1.5 eV of the Fermi level the density of states, per eV and atom and averaged over about 0.1 eV, is highest (0.94) at −0.25 eV. It stays above half of that from −0.62 to −0.03 eV. Within 1.5 eV of the Fermi level it is lowest (0.24) at +0.50 eV."]}, "run_times": {"this_property": ["Our DFT code, r²SCAN single point with density of states (11 atoms, 243 k-points, 1,445-point k-mesh for the density of states): 41 s on 16 vCPUs (Intel Xeon)."]}}